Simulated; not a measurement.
{"formula": "Cu6Zn3As4S12", "space_group": "R3", "property": "surface energy and band edges", "of": {"face": "(1 1 -2 0)", "terminations": ["As, with S at 0.30 Å and ZnS at 0.76 Å beneath it as cut", "CuS, with ZnS at 0.49 Å beneath it as cut"]}, "method": {"name": "r²SCAN on a slab, with HSE06 for the band edges that are marked so", "program": "dft", "known_error": "In our tests on ten faces, ionisation energies were on average 0.4 eV off in HSE06 and 0.8 in r²SCAN, and up to 1.1 and 1.7 too low (MgO), and seven faces' affinities 0.3 and 0.4 eV off on average, and up to 0.9 and 1.2; the surface energy is untested."}, "notes": ["The cut breaks 5.6 Cu–S (2.26 to 2.32 Å) and 4.2 Zn–S (2.37 Å) bonds per nm², for the two new faces together.", "The slab's two sides differ, so its energy and stress are their means, and any pair of numbers is in the order of the terminations.", "The slab is bare and stoichiometric. A learned potential (PET-OMat) chose its cut and starting positions, from which r²SCAN relaxed it, with its middle held. A reconstruction may have been missed.", "The remaining notes are on the crystal's structure and ground state.", "r²SCAN puts Cu's and Ag's filled d levels too high, so such a compound's gap is typically 0.6 to 1.1 eV too narrow, and can close."], "structure": {"cell": {"a": 13.43, "c": 9.141}, "sites": [["Cu", "9b", 0.037, 0.592, 0], ["Cu", "9b", 0.0526, 0.1674, 0.6776], ["Zn", "9b", 0.1067, 0.3584, 0.9963], ["As", "3a", 0, 0, 0.3121], ["As", "9b", 0.1629, 0.1168, 0.9969], ["S", "9b", 0.0311, 0.5977, 0.7501], ["S", "9b", 0.0453, 0.1694, 0.4274], ["S", "9b", 0.1052, 0.3551, 0.7393], ["S", "9b", 0.1921, 0.1317, 0.7541]], "relaxed_in": "r²SCAN", "starting_structure": "a calculated one from the Materials Cloud three-dimensional crystals database, as copied in the data set Massive Atomic Diversity", "slab": {"atoms": 75, "thickness_A": 20.1, "surface_cell": {"a": 8.33, "b": 9.14, "gamma": 68.5}}}, "values": {"mean_surface_energy_J_per_m2": 0.47, "ionisation_energy_eV": [5.04, 4.77], "electron_affinity_eV": [4.12, 3.85], "ionisation_energy_hse06_eV": [5.56, 5.24], "electron_affinity_hse06_eV": [3.92, 3.61], "mean_tensile_surface_stress_averaged_over_directions_N_per_m": -0.2, "outer_atoms_move_out_from_slab_middle_A": [{"As": 0.2}, {"S": 0.14, "Cu": -0.7}]}, "ground_state": {"method": "r²SCAN", "program": "dft", "energy_above_hull_meV_per_atom": 32, "magnetic_order": "none"}, "notes_on_the_results": {"notes": ["Another cut of this face gives 0.45 J/m², as the mean of its two sides."]}, "run_times": {"this_property": ["The learned potential PET-OMat, first guess at the structure, which DFT may not use (25 atoms): 10 s on 4 vCPUs (Intel Xeon).", "The learned potential PET-OMat, screening and relaxations of candidate slabs, 5 runs: from 66 s (at most 128 atoms, 1 face) to 7.5 min (at most 128 atoms, 13 faces) on 16 vCPUs (AMD EPYC), summing to 16 min.", "r²SCAN single point, 33 runs: from 18 s (50 atoms, 4 k-points, cell with vacuum) to 9.8 min (125 atoms, 35 k-points, cell with vacuum) on 16 vCPUs (AMD EPYC), summing to 1.8 h.", "r²SCAN single point, 4 runs (25 atoms): from 52 s (36 k-points) to 64 s (45 k-points) on 4 vCPUs (AMD EPYC), summing to 3.8 min.", "r²SCAN relaxation in a fixed cell, 13 runs (cell with vacuum): from 31 s (50 atoms, 4 k-points, 6 steps) to 11 min (125 atoms, 15 k-points, 6 steps) on 16 vCPUs (AMD EPYC), summing to 39 min.", "r²SCAN single point with band energies, 4 runs (cell with vacuum): from 2.2 min (75 atoms, 9 k-points, bands at 17 k-points) to 15 min (125 atoms, 35 k-points, bands at 17 k-points) on 16 vCPUs (AMD EPYC), summing to 25 min.", "r²SCAN single point with band energies, 2 runs (25 atoms, bands at 1 k-point): 23 s (3×3×3 k-mesh) and 29 s (28 k-points) on 4 vCPUs (AMD EPYC).", "HSE06 single point with band energies (25 atoms, 28 k-points, bands at 2 k-points): 2.0 min on 16 vCPUs (AMD EPYC).", "HSE06 single point, 5 runs (cell with vacuum): from 1.9 min (50 atoms, 4 k-points) to 8.7 min (75 atoms, 6 k-points) on 16 vCPUs (AMD EPYC), summing to 22 min.", "Together these used 57 vCPU-hours.", "These runs were for 8 cuts of its faces together."]}}